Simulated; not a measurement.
{"formula": "KHF2", "space_group": "I4/mcm", "property": "Seebeck coefficient against doping and temperature", "of": {"carriers": "electrons"}, "method": {"name": "Boltzmann equation at a constant relaxation time, on r²SCAN's bands with spin–orbit coupling", "program": "The DFT code and BoltzTraP2 26.3.1", "known_error": "In our only tests with gaps over 1 eV in r²SCAN, on three oxides and TiCoSb, whose gaps reach 2.2 eV, it fell short of all 14 measured coefficients, typically by a third."}, "notes": ["BoltzTraP2 interpolated the bands from 117 k-points that symmetry leaves distinct, and misses further points near the edges by about 1 meV.", "Each mass is that of one parabolic band with as many electrons and the same conductivity or Seebeck coefficient.", "The values without an axis are for grains of all orientations side by side.", "While one sign of carrier conducts, the coefficient depends on how the relaxation time changes with energy, and not on its length. The second set of values has scattering in proportion to the density of states, which in doped crystals missed measurements by more, nearly always falling short, and sometimes had the wrong sign.", "The highest power factor is sought among the dopings of 10¹⁷ to 10²¹ per cm³ that give the coefficient the carriers' own sign, and leave the Fermi level within 0.5 eV of the gap.", "Doping only moves the Fermi level in the static crystal's bands, which is crude at 10²¹ per cm³. Phonon drag and polarons are left out, and whether the crystal can be so doped or so heated isn't calculated.", "The remaining notes are on the crystal's structure and ground state.", "The gap of a halide in r²SCAN is typically 25 to 35% too narrow, by our tests."], "caution": "Some of these results are doubtful; see the notes after them.", "values": {"net_doping_per_cm3": [1e+18, 1e+19, 1e+20, 1e+21], "seebeck_coefficient_microvolt_per_K": {"300 K": [-422, -230, -77, null], "600 K": [-512, -316, -137, null], "900 K": [-565, -368, -181, null]}, "seebeck_coefficient_with_scattering_by_density_of_states_microvolt_per_K": {"300 K": [-374, -187, -53, null], "600 K": [-465, -270, -102, null], "900 K": [-518, -321, -140, null]}, "seebeck_coefficient_by_axis_microvolt_per_K": {"a": {"300 K": [-422, -230, -77, null], "600 K": [-512, -316, -137, null], "900 K": [-565, -368, -181, null]}, "c": {"300 K": [-422, -230, -78, null], "600 K": [-512, -316, -137, null], "900 K": [-565, -368, -181, null]}}, "conductivity_over_relaxation_time_1e18_per_ohm_m_s": {"300 K": [0.049, 0.48, 4.8, null], "600 K": [0.048, 0.48, 4.7, null], "900 K": [0.047, 0.47, 4.6, null]}, "conductivity_over_relaxation_time_by_axis_1e18_per_ohm_m_s": {"a": {"300 K": [0.049, 0.49, 4.8, null], "600 K": [0.048, 0.48, 4.7, null], "900 K": [0.047, 0.47, 4.7, null]}, "c": {"300 K": [0.048, 0.48, 4.7, null], "600 K": [0.048, 0.48, 4.7, null], "900 K": [0.047, 0.47, 4.6, null]}}, "fermi_level_above_the_conduction_band_bottom_eV": {"300 K": [-0.06, 0.01, 0.13, null], "600 K": [-0.18, -0.05, 0.12, null], "900 K": [-0.31, -0.13, 0.09, null]}, "conductivity_mass_in_electron_masses": {"300 K": [0.58, 0.58, 0.59, null], "600 K": [0.59, 0.59, 0.6, null], "900 K": [0.6, 0.6, 0.61, null]}, "seebeck_mass_in_electron_masses": {"300 K": [0.57, 0.58, 0.58, null], "600 K": [0.58, 0.58, 0.58, null], "900 K": [0.58, 0.58, 0.58, null]}, "highest_power_factor_over_relaxation_time_1e10_W_per_m_K2_s": {"300 K": 3.2, "600 K": 8.9, "900 K": 16}, "doping_at_that_power_factor_per_cm3": {"300 K": 4e+19, "600 K": 1e+20, "900 K": 2e+20}, "seebeck_coefficient_at_that_power_factor_microvolt_per_K": {"300 K": -129, "600 K": -132, "900 K": -133}, "gap_of_these_bands_eV": 7.99}, "structure": {"cell": {"a": 5.615, "c": 6.731}, "sites": [["K", "4a", 0, 0, 0.25], ["H", "4d", 0, 0.5, 0], ["F", "8h", 0.1434, 0.6434, 0]], "relaxed_in": "r²SCAN", "starting_structure": "a measured one from the Crystallography Open Database"}, "ground_state": {"method": "r²SCAN", "program": "dft", "energy_above_hull_meV_per_atom": 0, "magnetic_order": "none"}, "notes_on_the_results": {"notes": ["The bands have a gap of 7.99 eV, against a gap of 7.99 eV without spin–orbit coupling.", "Within 0.3 eV of their bottom, the conduction bands have minima at Γ (one valley).", "A null Seebeck coefficient at one doping is where the Fermi level would lie over 0.5 eV beyond the gap, which wasn't calculated."]}, "run_times": {"this_property": ["r²SCAN+SOC single point with band energies, 2 runs (8 atoms, 5×5×5 k-mesh): 6 s (bands at 40 k-points) and 8 s (bands at 97 k-points) on 16 vCPUs (AMD EPYC).", "r²SCAN+SOC single point with band energies (8 atoms, 5×5×5 k-mesh, bands at 16 k-points): 20 s on 4 vCPUs (Intel Xeon).", "BoltzTraP2, band interpolation and Boltzmann transport (8 atoms, 11 bands, 117 irreducible k-points): 10 s on 4 vCPUs (AMD EPYC).", "BoltzTraP2, band interpolation and search for valleys (8 atoms, 11 bands, 117 irreducible k-points): 4 s on 4 vCPUs (AMD EPYC).", "Together these used 6.0 vCPU-minutes."]}}